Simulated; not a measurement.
{"formula": "LaAg", "space_group": "Pm-3m", "property": "relaxed structure and ground state", "method": {"name": "BLYP", "program": "dft", "in_general": "The crystal is relaxed with density functional theory in a plane-wave PAW code, using BLYP, a GGA functional, with spin. DFT starts from a learned potential's guess (PET-MAD or PET-OMat) where that lies near the starting structure, and from the starting structure too where the guess goes far. A few collinear magnetic orders are tried wherever a moment survives, and the relaxation keeps the starting symmetry unless such an order lowers it. All this is at 0 K, for perfectly ordered crystals, without zero-point energy, spin–orbit coupling, a Hubbard U or long-range dispersion forces."}, "structure": {"cell": {"a": 3.91}, "sites": [["La", "1a", 0, 0, 0], ["Ag", "1b", 0.5, 0.5, 0.5]], "relaxed_in": "BLYP", "starting_structure": "a calculated one from the Materials Project", "before_relaxation": {"space_group": "Pm-3m", "cell": {"a": 3.811}, "sites": [["La", "1a", 0, 0, 0], ["Ag", "1b", 0.5, 0.5, 0.5]]}}, "values": {"volume_Å3_per_atom": 29.88, "density_g_per_cm3": 6.86, "formation_energy_eV_per_atom": -0.367, "band_gap_eV": 0.0, "magnetic_order": "none"}, "notes_on_the_results": {"notes": ["Relaxed LaAg: space group Pm-3m, 2 atoms in the primitive cell, 29.88 Å³ per atom, 6.86 g/cm³", "Neighbours: La has 8 Ag at 3.39 Å and 6 La at 3.91 Å. Ag has 8 La at 3.39 Å [cube]. The shortest Ag–Ag distance is 3.91 Å.", "Formation energy: −0.367 eV per atom, from double hcp La (space group P6_3/mmc) and fcc Ag (space group Fm-3m).", "Magnetism: no moments. No lower state came from starting with parallel or opposed spins.", "Band gap (BLYP): none, so it is a metal. The density of states at the Fermi level, averaged over about 0.1 eV, is 1.00 per eV per atom."]}, "run_times": {"this_calculation": ["The learned potential PET-MAD, first guess at the structure, which DFT may not use (2 atoms): 10 s on 4 vCPUs (AMD EPYC).", "BLYP single point, 9 runs: from 1 s (2 atoms, 256 k-points, spin-polarised) to 15 s (4 atoms, 512 k-points, spin-polarised, light settings) on 4 vCPUs, summing to 43 s.", "BLYP relaxation, 2 runs (2 atoms): 5 s (3,456 k-points, 3 steps) and 6 s (13×13×13 k-mesh, 5 steps) on 4 vCPUs (AMD EPYC).", "BLYP single point with band energies (2 atoms, 686 k-points, bands at 140 k-points): 3 s on 4 vCPUs (Intel Xeon).", "Together these used 4.5 vCPU-minutes."]}}